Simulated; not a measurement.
{"formula": "Ti2OF5", "space_group": "Imm2", "property": "lattice thermal conductivity", "of": {"temperature_K": 300}, "method": {"name": "harmonic phonons by finite displacements in r²SCAN+U", "program": "Our DFT code for the forces and phonopy 4.13 for the interpolation, with our own scripts for the force constants and sums", "known_error": "In our tests of r²SCAN, 11 of 136 crystals with a measured structure had an imaginary mode, and in 7 crystals whose lowest mode was at 20i to 73i cm⁻¹, VASP's lay within 9 cm⁻¹ of it."}, "notes": ["The electrons are smeared by 0.15 eV, which weakens any anomaly that comes from the Fermi surface.", "r²SCAN can invent an imaginary mode in a magnetic metal: in our test it gave a stable ferromagnet (hcp Co) a large one, in two programs.", "The k-points can move a metal's low modes far: in our tests a denser mesh raised one by half in one metal, and made a large imaginary one real in another.", "The spectrum is that of this magnetic state, and weak moments that the real metal lacks could hide an instability.", "The remaining notes are on the crystal's structure and ground state.", "r²SCAN+U can choose the wrong magnetic order, or give one to a crystal that really has none.", "A U can give moments to a compound with one d electron that really has none, as it does the metal SrVO₃, and VO₂, whose ions really pair."], "caution": "Some of these results are doubtful; see the notes after them.", "structure": {"cell": {"a": 5.536, "b": 7.485, "c": 5.434}, "sites": [["Ti", "4d", 0, 0.2359, 0], ["O", "2a", 0, 0, 0.0624], ["F", "2b", 0, 0.5, 0.9339], ["F", "8e", 0.2493, 0.2146, 0.7451]], "relaxed_in": "r²SCAN+U (U = 1.4 eV on Ti)", "starting_structure": "a calculated one, made by putting other elements into a structure from the Materials Project or the Crystallography Open Database and relaxing it with the learned potential PET-OMat"}, "values": {"conductivity_W_per_m_K": null}, "ground_state": {"method": "r²SCAN+U", "program": "our DFT code", "energy_above_hull_meV_per_atom": 31, "magnetic_order": "ferromagnetic", "kind_of_order_is_decided_in_this_method": false}, "notes_on_the_results": {"notes": ["No conductivity was calculated, since the Boltzmann equation needs every phonon to be real.", "The imaginary modes weren't calculated again with more k-points, although too few can make one where the bands are steep.", "There are imaginary modes at 5 of the 5 wavevectors that were calculated. The lowest calculated mode is 1119i cm⁻¹ at Γ. It has 51% of its kinetic energy on F and 43% on O. O moves furthest. So the crystal, as calculated, would distort at 0 K.", "With a Hubbard U, so large an imaginary mode probably means that the electrons' calculated state is itself unstable, or nearly so, to an order of charges or orbitals that its cell or symmetry leaves out. It then doesn't show that the real crystal distorts. So none of its frequencies counts as a value.", "The remaining notes are on the crystal's structure and ground state.", "Another structure of this formula, one built by analogy with a form of V₂OF₅, in space group P2_1, lies 21 meV per atom below the crystal.", "The magnetic order is undecided, since the lowest states are too close to rank with confidence.", "The crystal comes out as a metal with its U, which suits insulators: a U favours moments, and an order of charges or orbitals that would open a gap can be missed."]}, "run_times": {"this_property": ["Our DFT code, r²SCAN+U single point, 61 runs (spin-polarised): from 21 s (8 atoms, 10×10×10 k-mesh) to 3.8 min (16 atoms, 500 k-points) on 16 vCPUs, summing to 2.0 h.", "phonopy, phonon spectrum and thermal properties from given force constants (8 atoms): 2 s on 4 vCPUs (AMD EPYC).", "phonopy, phonon density of states from given force constants (8 atoms): 2 s on 4 vCPUs (AMD EPYC).", "Together these used 32 vCPU-hours."]}}